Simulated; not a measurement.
{"reaction": "Ti(C5Me5)(OMe)3 + NH3 → Ti(C5Me5)(NH2)(OMe)2 + MeOH", "what": "Exchange of OMe in trimethoxo(pentamethylcyclopentadienyl)titanium with NH3, in the gas", "ligands": {"C5Me5": "pentamethylcyclopentadienyl", "OMe": "methoxo", "NH2": "amido"}, "about": "Each species is calculated as one uncharged molecule in vacuum, in its lowest form found, whatever its form in a real solid, liquid or vapour. Molecules are chosen to fill series, and some have never been made.", "series": ["Exchange of OMe in Ti(OMe)3Z with NH3, in the gas", "Exchange of OMe in Ti(C5Me5)(OMe)3 with a co-reactant, in the gas"], "method": {"program": "The DFT code, in Gaussian basis sets, with all electrons and scalar relativity (X2C).", "structures": "Shapes, conformers and spins were searched with the learned potential OrbMol-v2. The lowest few of each spin were then relaxed in PBE0-D3(BJ), which also gave the harmonic vibrations. That used x2c-TZVPPall on C and H, and the energies' basis on other atoms.", "energies": "Single points on those structures, each with a search for lower electronic states, in x2c-TZVPPall (quadruple zeta from K on) with added diffuse functions, and with no counterpoise correction. Open shells are unrestricted, and so is a singlet where that lowers it. Each species has the spin that is lowest in ωB97M-V, which is the main method. ωB97M(2) is a double hybrid.", "CCSD(T)": "On restricted Hartree–Fock orbitals, in x2c-TZVPPall, plus MP2's change on going to x2c-QZVPPall with added diffuse functions. Hf to Hg instead have cc-pwCVTZ-PP and cc-pwCVQZ-PP, with core potentials. The valence is correlated, with any shells just under it, and the rest is frozen. It isn't extrapolated to a complete basis.", "thermal_terms": "An ideal gas at 1 bar, of rigid rotors with PBE0-D3(BJ)'s unscaled harmonic vibrations. The entropy of modes under about 100 cm⁻¹ is damped by Grimme's formula. Only one conformer counts, so entropies and free energies of floppy molecules are rough. All the methods share these terms, and the spin–orbit shift.", "charges_and_bond_orders": "Intrinsic charges and spin populations come from the DFT code's own form of intrinsic atomic orbitals, and bond orders are Wiberg–Mayer indices in similar orbitals.", "spin_orbit_coupling": "Only degenerate radicals' first-order lowering is counted, from their PBE0 orbitals, or for a free atom from the DFT code's built-in PBE atom."}, "check_against_measurements": "This reaction counts as unchecked, as the check had too few cases like it. On 30 measured exchange enthalpies (nearly all the mean, per ligand, of replacing all of a centre's halides, methyls or hydrides with HF or water), ωB97M-V is off by a mean of 5 kJ/mol (11%), and passes the marks that were set beforehand.", "check_of_the_search": "Of 139 random reactions that were searched again, with 2.5 times the effort and other random starts, 0 of 263 species and 2 of 32 saddles came out over 4 kJ/mol lower. The largest fall in a barrier was 41 kJ/mol (13%). The reaction enthalpies moved by a mean of 0.1 kJ/mol (0.04%). That leaves out 1 whose repeat hadn't ended.", "products_less_reactants": {"enthalpy_at_298_K_kJ_per_mol": {"ωB97M-V": 61.3, "PBE0-D3(BJ)": 61.7, "r²SCAN-D4": 68.6, "ωB97M(2)": 63.8, "CCSD(T)": 61.9}, "agreement": "The 5 values agree on its sign. They span 7 kJ/mol, or 12% of ωB97M-V's.", "its_parts_kJ_per_mol": {"ωB97M-V electronic energy": 62.7, "spin–orbit shift": 0.0, "PBE0-D3(BJ) zero-point energy": 1.0, "heating to 298 K": -2.4}, "PBE0-D3(BJ)_entropy_at_298_K_J_per_mol_K": 17, "ωB97M-V_Gibbs_energy_at_1_bar_kJ_per_mol": {"298 K": 56, "500 K": 51, "700 K": 45}, "D3(BJ)_dispersion's_part_of_PBE0's_value_kJ_per_mol": 4.5}, "barrier": {"path": "One step, in the reactant's spin, in which one molecule of the co-reactant binds to the centre, and passes a hydrogen to the leaving ligand's donor atom. No other mechanism was searched, and one may be faster. Any complex of the two reactants isn't calculated here. Where a Lewis acid meets a base such as NH3 or H2O, the barrier from their complex can be higher by 100 kJ/mol or more.", "search": "It's the lowest found in 40 tries with the learned potential OrbMol-v2, refined in PBE0-D3(BJ). Only the potential's own saddle, which lies close by, was followed downhill to both sides.", "check_against_measurements": "This kind of step is unchecked, as the check had no such case. A check on 9 measured activation energies (of β-hydride elimination from alkyls of B, Al and Ga, and of the decay of SiH4, Si2H6 and GeH4) missed its marks, as only 5 gave a saddle in PBE0. With ωB97M-V added for such saddles, 9 of the same cases give one, and ωB97M-V is off by a mean of 10 kJ/mol (6.3%), and most on Si2H6, whose saddle lies under its products. Its changes between like molecules are 83% off, and too few are clear for a verdict.", "notes": ["In enthalpy the saddle lies below the separate products, so parting those takes more than this barrier."], "from_the_separate_reactants_to_the_saddle_without_tunnelling": {"enthalpy_at_298_K_kJ_per_mol": {"ωB97M-V": 55.8, "PBE0-D3(BJ)": 53.7, "r²SCAN-D4": 48.7, "ωB97M(2)": 55.9}, "agreement": "The 4 values agree on its sign. They span 7 kJ/mol, or 13% of ωB97M-V's.", "its_parts_kJ_per_mol": {"ωB97M-V electronic energy": 63.3, "spin–orbit shift": 0.0, "PBE0-D3(BJ) zero-point energy": -0.3, "heating to 298 K": -7.2}, "PBE0-D3(BJ)_entropy_at_298_K_J_per_mol_K": -180, "ωB97M-V_Gibbs_energy_at_1_bar_kJ_per_mol": {"298 K": 110, "500 K": 143, "700 K": 175}, "D3(BJ)_dispersion's_part_of_PBE0's_value_kJ_per_mol": -18.2}, "saddle_in_PBE0-D3(BJ)": {"imaginary_wavenumber_cm⁻¹": 671, "breaking": [{"bond": "N–H", "length_Å": 1.344, "order": 0.39}, {"bond": "Ti–O", "length_Å": 2.207, "order": 0.32}], "forming": [{"bond": "O–H", "length_Å": 1.131, "order": 0.46}, {"bond": "Ti–N", "length_Å": 2.123, "order": 0.54}], "moving_hydrogen's_intrinsic_charge_e": 0.34, "centre's_intrinsic_charge_e": 1.44, "atoms_Å": "Ti 0.000 0.000 0.000; C 1.915 2.591 1.083; C 1.648 1.736 -0.105; C 0.659 2.010 -1.083; C -0.212 3.214 -1.098; C 0.687 0.966 -2.041; C -0.134 0.874 -3.279; C 1.702 0.056 -1.662; C 2.117 -1.150 -2.426; C 2.294 0.530 -0.463; C 3.422 -0.134 0.246; H 2.402 3.527 0.793; H 2.566 2.095 1.803; H 0.983 2.847 1.591; H -0.622 3.405 -0.106; H -1.049 3.097 -1.785; H 0.356 4.095 -1.411; H -0.387 -0.161 -3.513; H 0.411 1.282 -4.136; H -1.066 1.432 -3.188; H 1.270 -1.617 -2.929; H 2.850 -0.884 -3.195; H 2.563 -1.896 -1.771; H 4.357 -0.004 -0.307; H 3.249 -1.207 0.349; H 3.578 0.282 1.242; C -2.660 -0.370 -1.284; O -1.437 -0.811 -0.794; H -2.668 -0.374 -2.379; H -2.892 0.647 -0.943; H -3.461 -1.038 -0.945; C -0.010 -3.211 -0.228; O 0.762 -2.071 0.030; H -0.885 -3.273 0.430; H 0.596 -4.113 -0.090; H -0.377 -3.187 -1.255; C -2.080 0.926 1.765; O -1.083 1.245 0.851; H -2.870 1.686 1.742; H -1.681 0.901 2.789; H -2.547 -0.048 1.564; N 0.678 -0.655 1.903; H 0.814 -1.730 1.107; H 1.516 -0.248 2.292; H -0.029 -0.642 2.626"}}, "rates": {"method": "Transition-state theory for this one path, with no tunnelling or recrossing, for a free precursor molecule in 100 Pa of the co-reactant. It's capped where the step or its reverse would outrun the collisions of hard spheres 5 Å across. Where the two bind by over about 90 kJ/mol, most of the precursor can be held as their complex, and reacts more slowly than this. It's the forward rate alone, in the high-pressure limit, so a small molecule at a reactor's pressure can be far slower, and a surface far faster. The rates aren't checked against measurements, and an error of 10 kJ/mol changes one 8-fold at 300 °C. The methods share their entropies, whose error can be tenfold too, and isn't in the spread.", "200 °C": {"log10_of_the_rate_per_s": {"ωB97M-V": -5.3, "PBE0-D3(BJ)": -5.1, "r²SCAN-D4": -4.5, "ωB97M(2)": -5.3}, "spread_across_methods_in_powers_of_ten": 0.8, "in_ωB97M-V": {"set_by": "the saddle", "ΔH_kJ_per_mol": 56, "log10_of_the_prefactor_of_exp(−ΔH/RT)_per_s": 0.9}}, "300 °C": {"log10_of_the_rate_per_s": {"ωB97M-V": -4.0, "PBE0-D3(BJ)": -3.9, "r²SCAN-D4": -3.4, "ωB97M(2)": -4.1}, "spread_across_methods_in_powers_of_ten": 0.7, "in_ωB97M-V": {"set_by": "the saddle", "ΔH_kJ_per_mol": 57, "log10_of_the_prefactor_of_exp(−ΔH/RT)_per_s": 1.2}}, "400 °C": {"log10_of_the_rate_per_s": {"ωB97M-V": -3.1, "PBE0-D3(BJ)": -2.9, "r²SCAN-D4": -2.6, "ωB97M(2)": -3.1}, "spread_across_methods_in_powers_of_ten": 0.6, "in_ωB97M-V": {"set_by": "the saddle", "ΔH_kJ_per_mol": 58, "log10_of_the_prefactor_of_exp(−ΔH/RT)_per_s": 1.4}}}, "species": [{"species": "Ti(C5Me5)(OMe)3", "name": "trimethoxo(pentamethylcyclopentadienyl)titanium", "formula": "C13H24O3Ti", "spin": "singlet", "starts_relaxed": {"by the learned potential": 32, "by DFT, until clearly higher": 2}, "in_PBE0-D3(BJ)": {"bonds_to_the_centre": [{"ligand": "C5Me5", "count": 1, "binds": "by 5 of its 5 possible donor atoms", "distances_Å": {"Ti–C": [2.358, 2.367, 2.377, 2.389, 2.402]}, "sum_of_those_bonds'_orders": 1.1, "ligand's_intrinsic_charge_e": -0.28}, {"ligand": "OMe", "count": 1, "distances_Å": {"Ti–O": 1.815}, "bond_order": 0.94, "relaxed_force_constant_N_per_m": 290, "ligand's_intrinsic_charge_e": -0.38}, {"ligand": "OMe", "count": 1, "distances_Å": {"Ti–O": 1.796}, "bond_order": 0.98, "relaxed_force_constant_N_per_m": 346, "ligand's_intrinsic_charge_e": -0.36}, {"ligand": "OMe", "count": 1, "distances_Å": {"Ti–O": 1.844}, "bond_order": 0.87, "relaxed_force_constant_N_per_m": 297, "ligand's_intrinsic_charge_e": -0.41}], "angles_degrees": {"C5Me5–Ti–O": [110, 118, 119], "O–Ti–O": [101, 103, 105]}, "centre's_charge_e": {"intrinsic": 1.42, "Bader": 2.17}, "dipole_moment_D": 1.41, "highest_filled_level_eV": -6.17, "orbital_gap_eV": 5.64, "zero_point_energy_kJ_per_mol": 913.7, "entropy_at_298_K_J_per_mol_K": 678, "strongest_harmonic_infrared_bands_[cm⁻¹,km/mol]": [[589, 265], [1166, 206], [1188, 282], [1223, 304], [2993, 322]], "atoms_Å": "Ti 0.000 0.000 0.000; C 2.021 2.386 1.408; C 1.768 1.617 0.161; C 0.890 2.023 -0.877; C 0.081 3.274 -0.857; C 0.945 1.048 -1.901; C 0.250 1.075 -3.219; C 1.834 0.025 -1.482; C 2.190 -1.175 -2.292; C 2.348 0.383 -0.209; C 3.350 -0.378 0.591; H 2.470 3.357 1.180; H 2.701 1.854 2.073; H 1.089 2.557 1.949; H -0.403 3.409 0.112; H -0.696 3.267 -1.620; H 0.711 4.151 -1.034; H -0.343 0.173 -3.385; H 0.977 1.146 -4.032; H -0.417 1.932 -3.302; H 1.314 -1.610 -2.777; H 2.900 -0.913 -3.083; H 2.654 -1.951 -1.684; H 4.346 0.061 0.487; H 3.416 -1.416 0.268; H 3.103 -0.379 1.654; C -2.618 0.800 -1.266; O -1.590 -0.046 -0.874; H -2.407 1.266 -2.235; H -2.780 1.600 -0.534; H -3.550 0.233 -1.364; C 0.925 -2.877 0.786; O 0.245 -1.716 0.469; H 0.214 -3.670 1.039; H 1.590 -2.729 1.644; H 1.531 -3.228 -0.058; C -1.503 0.325 2.389; O -0.498 0.841 1.563; H -2.451 0.210 1.850; H -1.668 1.004 3.231; H -1.227 -0.658 2.788"}}, {"species": "NH3", "name": "ammonia", "formula": "H3N", "smiles": "N", "spin": "singlet"}, {"species": "Ti(C5Me5)(NH2)(OMe)2", "name": "amidodimethoxo(pentamethylcyclopentadienyl)titanium", "formula": "C12H23NO2Ti", "spin": "singlet", "starts_relaxed": {"by the learned potential": 32, "by DFT, until clearly higher": 2}, "in_PBE0-D3(BJ)": {"bonds_to_the_centre": [{"ligand": "C5Me5", "count": 1, "binds": "by 5 of its 5 possible donor atoms", "distances_Å": {"Ti–C": [2.357, 2.365, 2.365, 2.388, 2.389]}, "sum_of_those_bonds'_orders": 1.11, "ligand's_intrinsic_charge_e": -0.26}, {"ligand": "NH2", "count": 1, "distances_Å": {"Ti–N": 1.91}, "bond_order": 1.0, "relaxed_force_constant_N_per_m": 298, "ligand's_intrinsic_charge_e": -0.35}, {"ligand": "OMe", "count": 1, "distances_Å": {"Ti–O": 1.846}, "bond_order": 0.85, "relaxed_force_constant_N_per_m": 286, "ligand's_intrinsic_charge_e": -0.42}, {"ligand": "OMe", "count": 1, "distances_Å": {"Ti–O": 1.794}, "bond_order": 0.99, "relaxed_force_constant_N_per_m": 338, "ligand's_intrinsic_charge_e": -0.36}], "angles_degrees": {"C5Me5–Ti–N": [113], "C5Me5–Ti–O": [111, 122], "N–Ti–O": [101, 106], "O–Ti–O": [103]}, "centre's_charge_e": {"intrinsic": 1.4, "Bader": 2.13}, "dipole_moment_D": 1.71, "highest_filled_level_eV": -6.11, "orbital_gap_eV": 5.64, "zero_point_energy_kJ_per_mol": 870.1, "entropy_at_298_K_J_per_mol_K": 648, "strongest_harmonic_infrared_bands_[cm⁻¹,km/mol]": [[600, 148], [1125, 240], [1219, 408], [2979, 129], [3040, 138]], "atoms_Å": "Ti 0.000 0.000 0.000; C -1.386 1.468 2.704; C -1.083 0.140 2.097; C -1.916 -0.606 1.230; C -3.286 -0.233 0.775; C -1.236 -1.806 0.896; C -1.734 -2.897 0.014; C 0.011 -1.805 1.565; C 1.028 -2.888 1.469; C 0.107 -0.606 2.307; C 1.212 -0.221 3.227; H -2.166 1.993 2.153; H -1.734 1.361 3.736; H -0.503 2.109 2.718; H -3.453 -0.504 -0.268; H -4.045 -0.747 1.373; H -3.465 0.837 0.871; H -2.031 -3.769 0.603; H -2.600 -2.579 -0.566; H -0.959 -3.207 -0.688; H 0.737 -3.755 2.069; H 1.142 -3.218 0.435; H 2.005 -2.556 1.822; H 1.006 -0.566 4.244; H 2.163 -0.660 2.924; H 1.336 0.862 3.270; N 1.576 0.989 0.432; H 1.886 1.703 -0.212; H 2.231 0.912 1.193; C 1.193 -0.894 -2.443; O 0.512 -1.234 -1.274; H 0.692 -0.082 -2.986; H 2.220 -0.571 -2.225; H 1.244 -1.764 -3.107; C -1.824 2.221 -1.209; O -0.913 1.213 -0.957; H -2.039 2.804 -0.306; H -1.428 2.906 -1.966; H -2.769 1.813 -1.586"}}, {"species": "MeOH", "name": "methanol", "formula": "CH4O", "smiles": "CO", "spin": "singlet"}], "run_times": ["search over shapes, conformers and spins, with the learned potential OrbMol-v2, 4 runs (4 to 41 atoms): 11 to 447 s each on 4 vCPUs (AMD EPYC).", "PBE0-D3(BJ) relaxations and vibrations, in the DFT code, 2 runs (39 to 41 atoms): 650 to 743 s each on 16 vCPUs (AMD EPYC).", "single points in four functionals, with PBE0's charges and bond orders, in the DFT code, 3 runs (39 to 45 atoms): 327 to 453 s each on 16 vCPUs (AMD EPYC).", "PBE0-D3(BJ) relaxations and vibrations, in the DFT code, 2 runs (4 to 6 atoms): 7 to 16 s each on 4 vCPUs (AMD EPYC).", "single points in four functionals, with PBE0's charges and bond orders, in the DFT code, 2 runs (4 to 6 atoms): 15 to 20 s each on 4 vCPUs (AMD EPYC).", "CCSD(T) in a triple-zeta basis, and MP2 in a quadruple-zeta one, in the DFT code, 2 runs (39 to 41 atoms): 133 to 223 s each on one H200.", "CCSD(T) in a triple-zeta basis, and MP2 in a quadruple-zeta one, in the DFT code, 2 runs (4 to 6 atoms): 3 to 5 s each on 4 vCPUs (AMD EPYC).", "search for the saddle point, with the learned potential OrbMol-v2 (45 atoms): 2,321 s on 4 vCPUs (AMD EPYC).", "PBE0-D3(BJ) saddle search and vibrations, in the DFT code (45 atoms): 680 s on 16 vCPUs (AMD EPYC)."]}